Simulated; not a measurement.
{"material": "amorphous Y₀.₇Hf₀.₃O₁.₄₁N₀.₁₆ on 4H-SiC", "family": "amorphous insulators on GaN and silicon carbide", "design": {"channel": "4H-SiC", "host": "Y", "guest": "Hf", "share": 0.3, "nitrogen": 0.1}, "what": "one periodic stack of amorphous Y₀.₇Hf₀.₃O₁.₄₁N₀.₁₆ and 4H-SiC(0001), with two interfaces", "formula": "Hf11Y25C120H24N7O61Si120", "method": "Quenched from the melt with the learned potential PET-MAD, and partly relaxed in r²SCAN with the channel's inner planes held. The barriers use this stack's line-up, HSE06 edges for the channel, and dielectric-dependent PBE0 edges for the vibrating glass. The channel is two mirrored halves, whose backs are capped with hydrogen and face each other across a gap.", "check_against_measurements": {"summary": "Barriers for holes were compared with 18 photoemission values from three groups, mostly of simple oxides on GaN. A change of insulator within one group's values was 0.63 eV off, against 1.03 eV for predicting no change, but among the metal oxides alone it was hardly better than predicting no change. Barriers for electrons failed the same check (1.6 eV off, no better than no change), and oxynitrides, the interface's own dipole and the other properties are unchecked.", "properties": {"barrier for holes": {"bar": "missed, with an error in a change of 0.63 eV, where 0.5 was allowed and predicting no change gives 1.03", "least_change_taken_as_resolved": "0.65 eV"}}, "failed": {"barrier for electrons": "an error in a change of 1.63 eV, against a bar of 0.50 and 1.60 for predicting no change"}}, "known_limit": "Against 12 measured cases on GaN and SiC, ten of this method's conduction edges were within about 0.8 eV, as often high as low. MgO's was about 3 eV too low, and that of an oxide of Al and Ti 1.5 eV too high. So a change in the barrier for electrons between insulators was no better than predicting none.", "caveats": ["By our own rule, a cell is partly crystallised if its cations' strongest Bragg peak is over half a perfect crystal's. Glassy ones have 0.15 to 0.4 of it, and some lie between.", "The hybrid's gaps of these glasses can miss those of real films by about 2 eV either way. Silica's is 9.9 eV against a measured 8.9 (Afanas'ev and Stesmans, 2000), and MgO's barriers on GaN are 2.3 eV for holes and 0.1 for electrons, against a measured 1.2 and 2.8 (Supardan and colleagues, 2019)."], "quench_ps": 13.8, "partly_crystallised": false, "strongest_bragg_peak_of_the_cations": 0.384, "barriers_ev": {"electrons": 0.284, "holes": 1.604}, "r2scan_gap_at_one_k_point_ev": 1.372, "largest_force_left_ev_angstrom": 0.111, "structure_from_learned_potential": {"lattice_angstrom": [[9.228, 5.328, 0.0], [-9.228, 5.328, 0.0], [0.0, 0.0, 44.862]], "sites_fractional": [["Si", 0.0009, 0.5074, 0.61], ["Si", 0.1728, 0.8414, 0.6111], ["Si", 0.003, 0.0047, 0.6116], ["Si", 0.1635, 0.3384, 0.6105], ["Si", 0.3353, 0.6707, 0.6029], ["Si", 0.3326, 0.172, 0.6098], ["Si", 0.5046, 0.5041, 0.6125], ["Si", 0.6763, 0.8394, 0.6134], ["Si", 0.504, 0.0064, 0.6117], ["Si", 0.6677, 0.3384, 0.6111], ["Si", 0.8368, 0.6713, 0.6124], ["Si", 0.8384, 0.1754, 0.6114], ["C", 0.1699, 0.6728, 0.5959], ["C", 0.3383, 0.0063, 0.5968], ["C", 0.1662, 0.1723, 0.5967], ["C", 0.336, 0.5028, 0.5975], ["C", 0.5053, 0.838, 0.5987], ["C", 0.5012, 0.338, 0.5967], ["C", 0.6688, 0.6714, 0.5979], ["C", 0.8361, 0.0055, 0.5975], ["C", 0.669, 0.1711, 0.5973], ["C", 0.8333, 0.5041, 0.5968], ["C", 0.0038, 0.8375, 0.5974], ["C", 0.0012, 0.34, 0.5961], ["Si", 0.1664, 0.6676, 0.5537], ["Si", 0.3343, 0.0015, 0.5548], ["Si", 0.1658, 0.167, 0.5548], ["Si", 0.3339, 0.4996, 0.5542], ["Si", 0.502, 0.8349, 0.5545], ["Si", 0.5007, 0.3344, 0.5548], ["Si", 0.6676, 0.6676, 0.5555], ["Si", 0.834, 0.0006, 0.5553], ["Si", 0.667, 0.1679, 0.5551], ["Si", 0.8326, 0.5004, 0.5549], ["Si", 0.0003, 0.8341, 0.5553], ["Si", 0.9994, 0.3336, 0.5545], ["C", 0.1667, 0.5, 0.5408], ["C", 0.3333, 0.8333, 0.5408], ["C", 0.1667, 1.0, 0.5408], ["C", 0.3333, 0.3333, 0.5408], ["C", 0.5, 0.6667, 0.5408], ["C", 0.5, 0.1667, 0.5408], ["C", 0.6667, 0.5, 0.5408], ["C", 0.8333, 0.8333, 0.5408], ["C", 0.6667, 1.0, 0.5408], ["C", 0.8333, 0.3333, 0.5408], ["C", 0.0, 0.6667, 0.5408], ["C", 0.0, 0.1667, 0.5408], ["Si", 0.1667, 0.5, 0.4986], ["Si", 0.3333, 0.8333, 0.4986], ["Si", 0.1667, 1.0, 0.4986], ["Si", 0.3333, 0.3333, 0.4986], ["Si", 0.5, 0.6667, 0.4986], ["Si", 0.5, 0.1667, 0.4986], ["Si", 0.6667, 0.5, 0.4986], ["Si", 0.8333, 0.8333, 0.4986], ["Si", 0.6667, 1.0, 0.4986], ["Si", 0.8333, 0.3333, 0.4986], ["Si", 0.0, 0.6667, 0.4986], ["Si", 0.0, 0.1667, 0.4986], ["C", 0.1667, 0.6667, 0.4845], ["C", 0.3333, 0.0, 0.4845], ["C", 0.1667, 0.1667, 0.4845], ["C", 0.3333, 0.5, 0.4845], ["C", 0.5, 0.8333, 0.4845], ["C", 0.5, 0.3333, 0.4845], ["C", 0.6667, 0.6667, 0.4845], ["C", 0.8333, 0.0, 0.4845], ["C", 0.6667, 0.1667, 0.4845], ["C", 0.8333, 0.5, 0.4845], ["C", 0.0, 0.8333, 0.4845], ["C", 0.0, 0.3333, 0.4845], ["Si", 0.1667, 0.6667, 0.4425], ["Si", 0.3333, 0.0, 0.4425], ["Si", 0.1667, 0.1667, 0.4425], ["Si", 0.3333, 0.5, 0.4425], ["Si", 0.5, 0.8333, 0.4425], ["Si", 0.5, 0.3333, 0.4425], ["Si", 0.6667, 0.6667, 0.4425], ["Si", 0.8333, 0.0, 0.4425], ["Si", 0.6667, 0.1667, 0.4425], ["Si", 0.8333, 0.5, 0.4425], ["Si", 0.0, 0.8333, 0.4425], ["Si", 0.0, 0.3333, 0.4425], ["C", 1.0, 0.5, 0.4286], ["C", 0.1667, 0.8333, 0.4286], ["C", 0.0, 0.0, 0.4286], ["C", 0.1667, 0.3333, 0.4286], ["C", 0.3333, 0.6667, 0.4286], ["C", 0.3333, 0.1667, 0.4286], ["C", 0.5, 0.5, 0.4286], ["C", 0.6667, 0.8333, 0.4286], ["C", 0.5, 1.0, 0.4286], ["C", 0.6667, 0.3333, 0.4286], ["C", 0.8333, 0.6667, 0.4286], ["C", 0.8333, 0.1667, 0.4286], ["Si", 1.0, 0.5, 0.3864], ["Si", 0.1667, 0.8333, 0.3864], ["Si", 0.0, 0.0, 0.3864], ["Si", 0.1667, 0.3333, 0.3864], ["Si", 0.3333, 0.6667, 0.3864], ["Si", 0.3333, 0.1667, 0.3864], ["Si", 0.5, 0.5, 0.3864], ["Si", 0.6667, 0.8333, 0.3864], ["Si", 0.5, 1.0, 0.3864], ["Si", 0.6667, 0.3333, 0.3864], ["Si", 0.8333, 0.6667, 0.3864], ["Si", 0.8333, 0.1667, 0.3864], ["C", 0.1667, 0.6667, 0.3723], ["C", 0.3333, 0.0, 0.3723], ["C", 0.1667, 0.1667, 0.3723], ["C", 0.3333, 0.5, 0.3723], ["C", 0.5, 0.8333, 0.3723], ["C", 0.5, 0.3333, 0.3723], ["C", 0.6667, 0.6667, 0.3723], ["C", 0.8333, 0.0, 0.3723], ["C", 0.6667, 0.1667, 0.3723], ["C", 0.8333, 0.5, 0.3723], ["C", 0.0, 0.8333, 0.3723], ["C", 0.0, 0.3333, 0.3723], ["H", 0.1667, 0.6667, 0.3484], ["H", 0.3333, 0.0, 0.3484], ["H", 0.1667, 0.1667, 0.3484], ["H", 0.3333, 0.5, 0.3484], ["H", 0.5, 0.8333, 0.3484], ["H", 0.5, 0.3333, 0.3484], ["H", 0.6667, 0.6667, 0.3484], ["H", 0.8333, 0.0, 0.3484], ["H", 0.6667, 0.1667, 0.3484], ["H", 0.8333, 0.5, 0.3484], ["H", 0.0, 0.8333, 0.3484], ["H", 0.0, 0.3333, 0.3484], ["Si", 0.999, 0.4966, 0.9967], ["Si", 0.1681, 0.8328, 0.0024], ["Si", 0.9979, 0.0042, 0.9989], ["Si", 0.1704, 0.3362, 0.9988], ["Si", 0.3354, 0.6671, 0.0023], ["Si", 0.3288, 0.1625, 1.0], ["Si", 0.4999, 0.4936, 0.0002], ["Si", 0.6627, 0.8303, 0.9996], ["Si", 0.4958, 0.0001, 0.9998], ["Si", 0.6631, 0.3322, 0.9979], ["Si", 0.8327, 0.6669, 0.9974], ["Si", 0.8322, 0.1659, 0.0007], ["C", 0.1642, 0.6627, 0.0141], ["C", 0.3322, 0.0004, 0.015], ["C", 0.1655, 0.1673, 0.0136], ["C", 0.3359, 0.4996, 0.0142], ["C", 0.5001, 0.8354, 0.0146], ["C", 0.4974, 0.328, 0.0139], ["C", 0.6655, 0.6643, 0.013], ["C", 0.8304, 0.9976, 0.0138], ["C", 0.6651, 0.1674, 0.0132], ["C", 0.8325, 0.4988, 0.0118], ["C", 0.9988, 0.835, 0.0126], ["C", 0.001, 0.3334, 0.013], ["Si", 0.1654, 0.6652, 0.0562], ["Si", 0.3335, 0.0005, 0.0566], ["Si", 0.1663, 0.1668, 0.0558], ["Si", 0.3338, 0.4996, 0.0562], ["Si", 0.5004, 0.8341, 0.0564], ["Si", 0.4998, 0.3323, 0.056], ["Si", 0.6666, 0.6662, 0.0556], ["Si", 0.8329, 0.9995, 0.056], ["Si", 0.6664, 0.1673, 0.0557], ["Si", 0.8333, 0.4996, 0.0549], ["Si", 0.9992, 0.8336, 0.0556], ["Si", 0.0003, 0.3339, 0.0555], ["C", 0.1667, 0.5, 0.07], ["C", 0.3333, 0.8333, 0.07], ["C", 0.1667, 1.0, 0.07], ["C", 0.3333, 0.3333, 0.07], ["C", 0.5, 0.6667, 0.07], ["C", 0.5, 0.1667, 0.07], ["C", 0.6667, 0.5, 0.07], ["C", 0.8333, 0.8333, 0.07], ["C", 0.6667, 1.0, 0.07], ["C", 0.8333, 0.3333, 0.07], ["C", 0.0, 0.6667, 0.07], ["C", 0.0, 0.1667, 0.07], ["Si", 0.1667, 0.5, 0.1122], ["Si", 0.3333, 0.8333, 0.1122], ["Si", 0.1667, 1.0, 0.1122], ["Si", 0.3333, 0.3333, 0.1122], ["Si", 0.5, 0.6667, 0.1122], ["Si", 0.5, 0.1667, 0.1122], ["Si", 0.6667, 0.5, 0.1122], ["Si", 0.8333, 0.8333, 0.1122], ["Si", 0.6667, 1.0, 0.1122], ["Si", 0.8333, 0.3333, 0.1122], ["Si", 0.0, 0.6667, 0.1122], ["Si", 0.0, 0.1667, 0.1122], ["C", 0.1667, 0.6667, 0.1263], ["C", 0.3333, 0.0, 0.1263], ["C", 0.1667, 0.1667, 0.1263], ["C", 0.3333, 0.5, 0.1263], ["C", 0.5, 0.8333, 0.1263], ["C", 0.5, 0.3333, 0.1263], ["C", 0.6667, 0.6667, 0.1263], ["C", 0.8333, 0.0, 0.1263], ["C", 0.6667, 0.1667, 0.1263], ["C", 0.8333, 0.5, 0.1263], ["C", 0.0, 0.8333, 0.1263], ["C", 0.0, 0.3333, 0.1263], ["Si", 0.1667, 0.6667, 0.1684], ["Si", 0.3333, 0.0, 0.1684], ["Si", 0.1667, 0.1667, 0.1684], ["Si", 0.3333, 0.5, 0.1684], ["Si", 0.5, 0.8333, 0.1684], ["Si", 0.5, 0.3333, 0.1684], ["Si", 0.6667, 0.6667, 0.1684], ["Si", 0.8333, 0.0, 0.1684], ["Si", 0.6667, 0.1667, 0.1684], ["Si", 0.8333, 0.5, 0.1684], ["Si", 0.0, 0.8333, 0.1684], ["Si", 0.0, 0.3333, 0.1684], ["C", 1.0, 0.5, 0.1823], ["C", 0.1667, 0.8333, 0.1823], ["C", 0.0, 0.0, 0.1823], ["C", 0.1667, 0.3333, 0.1823], ["C", 0.3333, 0.6667, 0.1823], ["C", 0.3333, 0.1667, 0.1823], ["C", 0.5, 0.5, 0.1823], ["C", 0.6667, 0.8333, 0.1823], ["C", 0.5, 1.0, 0.1823], ["C", 0.6667, 0.3333, 0.1823], ["C", 0.8333, 0.6667, 0.1823], ["C", 0.8333, 0.1667, 0.1823], ["Si", 1.0, 0.5, 0.2245], ["Si", 0.1667, 0.8333, 0.2245], ["Si", 0.0, 0.0, 0.2245], ["Si", 0.1667, 0.3333, 0.2245], ["Si", 0.3333, 0.6667, 0.2245], ["Si", 0.3333, 0.1667, 0.2245], ["Si", 0.5, 0.5, 0.2245], ["Si", 0.6667, 0.8333, 0.2245], ["Si", 0.5, 1.0, 0.2245], ["Si", 0.6667, 0.3333, 0.2245], ["Si", 0.8333, 0.6667, 0.2245], ["Si", 0.8333, 0.1667, 0.2245], ["C", 0.1667, 0.6667, 0.2386], ["C", 0.3333, 0.0, 0.2386], ["C", 0.1667, 0.1667, 0.2386], ["C", 0.3333, 0.5, 0.2386], ["C", 0.5, 0.8333, 0.2386], ["C", 0.5, 0.3333, 0.2386], ["C", 0.6667, 0.6667, 0.2386], ["C", 0.8333, 0.0, 0.2386], ["C", 0.6667, 0.1667, 0.2386], ["C", 0.8333, 0.5, 0.2386], ["C", 0.0, 0.8333, 0.2386], ["C", 0.0, 0.3333, 0.2386], ["H", 0.1667, 0.6667, 0.2624], ["H", 0.3333, 0.0, 0.2624], ["H", 0.1667, 0.1667, 0.2624], ["H", 0.3333, 0.5, 0.2624], ["H", 0.5, 0.8333, 0.2624], ["H", 0.5, 0.3333, 0.2624], ["H", 0.6667, 0.6667, 0.2624], ["H", 0.8333, 0.0, 0.2624], ["H", 0.6667, 0.1667, 0.2624], ["H", 0.8333, 0.5, 0.2624], ["H", 0.0, 0.8333, 0.2624], ["H", 0.0, 0.3333, 0.2624], ["O", 0.0012, 0.0218, 0.9619], ["O", 0.4215, 0.4338, 0.9072], ["Y", 0.0271, 0.4425, 0.804], ["O", 0.5673, 0.2835, 0.8376], ["O", 0.8995, 0.4405, 0.7657], ["O", 0.8177, 0.2819, 0.823], ["Y", 0.485, 0.6151, 0.8033], ["O", 0.6027, 0.8181, 0.902], ["Y", 0.0068, 0.2166, 0.9329], ["O", 0.2752, 0.1656, 0.7702], ["O", 0.1252, 0.127, 0.7129], ["O", 0.4969, 0.4741, 0.9633], ["O", 0.3126, 0.6664, 0.908], ["Y", 0.7076, 0.7832, 0.746], ["O", 0.7349, 0.1023, 0.7586], ["O", 0.4802, 0.3495, 0.6997], ["O", 0.1928, 0.8448, 0.6464], ["O", 0.9876, 0.6326, 0.8185], ["N", 0.2648, 0.246, 0.8385], ["O", 0.675, 0.8282, 0.7938], ["O", 0.3407, 0.6713, 0.9657], ["O", 0.6212, 0.3545, 0.9014], ["O", 0.6489, 0.335, 0.9606], ["Y", 0.2647, 0.2908, 0.6802], ["Hf", 0.4322, 0.765, 0.8707], ["O", 0.7813, 0.4487, 0.7082], ["O", 0.7968, 0.6578, 0.7706], ["N", 0.0685, 0.7414, 0.9121], ["O", 0.9923, 0.8497, 0.8594], ["O", 0.3215, 0.0331, 0.712], ["Y", 0.8077, 0.9739, 0.8756], ["O", 0.7196, 0.6713, 0.7055], ["Y", 0.9738, 0.16, 0.7389], ["Hf", 0.1689, 0.0687, 0.8664], ["O", 0.6892, 0.6068, 0.8326], ["O", 0.4894, 0.0028, 0.9636], ["Y", 0.7261, 0.4576, 0.8029], ["O", 0.0027, 0.002, 0.648], ["Hf", 0.8769, 0.8459, 0.6775], ["Y", 0.0294, 0.4076, 0.6792], ["O", 0.0131, 0.5302, 0.6451], ["O", 0.1975, 0.9968, 0.8195], ["N", 0.8263, 0.6717, 0.6501], ["Y", 0.2772, 0.6057, 0.7395], ["Y", 0.218, 0.8086, 0.6912], ["Y", 0.4561, 0.99, 0.7453], ["Y", 0.4898, 0.4248, 0.8612], ["O", 0.8804, 0.2446, 0.7088], ["Y", 0.7339, 0.2716, 0.8703], ["O", 0.02, 0.8322, 0.7068], ["O", 0.0988, 0.5952, 0.7096], ["O", 0.6028, 0.943, 0.8508], ["Hf", 0.749, 0.2853, 0.7366], ["O", 0.1802, 0.3433, 0.9627], ["O", 0.8319, 0.6686, 0.9612], ["N", 0.4562, 0.0095, 0.7962], ["O", 0.3235, 0.1734, 0.6459], ["Hf", 0.6723, 0.5102, 0.6767], ["O", 0.2509, 0.7648, 0.8541], ["O", 0.5009, 0.4952, 0.6489], ["O", 0.3092, 0.118, 0.9004], ["O", 0.1857, 0.8382, 0.9659], ["O", 0.5829, 0.2749, 0.7629], ["Y", 0.8742, 0.8023, 0.8131], ["O", 0.0342, 0.0713, 0.8982], ["Y", 0.6815, 0.0439, 0.8062], ["O", 0.6487, 0.8244, 0.963], ["O", 0.4121, 0.8092, 0.7161], ["Hf", 0.0425, 0.6942, 0.8684], ["Hf", 0.1489, 0.9868, 0.7405], ["O", 0.9839, 0.9812, 0.769], ["Y", 0.8349, 0.5151, 0.9307], ["N", 0.1814, 0.8207, 0.7551], ["Hf", 0.1146, 0.1486, 0.8041], ["Y", 0.9439, 0.6362, 0.7375], ["Y", 0.7063, 0.0348, 0.68], ["Hf", 0.4649, 0.304, 0.9324], ["O", 0.6947, 0.8564, 0.65], ["O", 0.2091, 0.4105, 0.7125], ["O", 0.5161, 0.0087, 0.6483], ["Y", 0.1326, 0.9629, 0.9344], ["O", 0.4281, 0.6021, 0.8509], ["O", 0.8483, 0.1921, 0.6476], ["O", 0.2645, 0.6139, 0.7912], ["O", 0.8302, 0.1587, 0.9641], ["O", 0.1614, 0.3532, 0.6467], ["Hf", 0.4109, 0.1707, 0.8066], ["Y", 0.4759, 0.6311, 0.9346], ["O", 0.6568, 0.3399, 0.6479], ["O", 0.4804, 0.5966, 0.7522], ["Y", 0.4769, 0.1594, 0.6755], ["O", 0.8138, 0.9521, 0.7097], ["N", 0.8057, 0.1478, 0.9001], ["Y", 0.235, 0.8103, 0.8037], ["O", 0.6022, 0.1263, 0.7087], ["O", 0.937, 0.0369, 0.8299], ["O", 0.3216, 0.1532, 0.9626], ["Hf", 0.1791, 0.6771, 0.94], ["O", 0.8996, 0.4913, 0.879], ["Y", 0.4445, 0.3729, 0.7477], ["O", 0.489, 0.4097, 0.7961], ["O", 0.0774, 0.2869, 0.7815], ["N", 0.0062, 0.5, 0.9575], ["Y", 0.6501, 0.0026, 0.937]]}, "structure_after_r2scan": {"lattice_angstrom": [[9.228, 5.328, 0.0], [-9.228, 5.328, 0.0], [0.0, 0.0, 44.862]], "sites_fractional": [["Si", 0.0042, 0.5073, 0.6112], ["Si", 0.1732, 0.8403, 0.6115], ["Si", 0.0019, 0.0014, 0.6122], ["Si", 0.1636, 0.3349, 0.611], ["Si", 0.3347, 0.6686, 0.6031], ["Si", 0.3329, 0.1688, 0.6095], ["Si", 0.5037, 0.5021, 0.612], ["Si", 0.6749, 0.8352, 0.6129], ["Si", 0.5032, 0.0028, 0.6112], ["Si", 0.6658, 0.3339, 0.6115], ["Si", 0.8341, 0.6669, 0.6133], ["Si", 0.8368, 0.1721, 0.6112], ["C", 0.1697, 0.6719, 0.596], ["C", 0.338, 0.0038, 0.5964], ["C", 0.1657, 0.169, 0.597], ["C", 0.3346, 0.5005, 0.5976], ["C", 0.505, 0.8352, 0.5982], ["C", 0.5009, 0.3358, 0.5966], ["C", 0.6686, 0.6685, 0.5976], ["C", 0.8361, 0.0033, 0.5976], ["C", 0.6685, 0.1687, 0.5972], ["C", 0.8342, 0.5011, 0.5979], ["C", 0.0022, 0.8345, 0.5981], ["C", 0.0015, 0.3384, 0.5968], ["Si", 0.1663, 0.6674, 0.5538], ["Si", 0.3343, 0.001, 0.5548], ["Si", 0.1654, 0.1664, 0.555], ["Si", 0.3335, 0.4992, 0.5542], ["Si", 0.5016, 0.8341, 0.5544], ["Si", 0.5008, 0.334, 0.5549], ["Si", 0.6677, 0.6671, 0.5555], ["Si", 0.8342, 0.0002, 0.5554], ["Si", 0.6668, 0.1676, 0.5551], ["Si", 0.8329, 0.4998, 0.5555], ["Si", 1.0, 0.8335, 0.5557], ["Si", 0.9994, 0.3335, 0.5549], ["C", 0.1667, 0.5, 0.5408], ["C", 0.3333, 0.8333, 0.5408], ["C", 0.1667, 1.0, 0.5408], ["C", 0.3333, 0.3333, 0.5408], ["C", 0.5, 0.6667, 0.5408], ["C", 0.5, 0.1667, 0.5408], ["C", 0.6667, 0.5, 0.5408], ["C", 0.8333, 0.8333, 0.5408], ["C", 0.6667, 1.0, 0.5408], ["C", 0.8333, 0.3333, 0.5408], ["C", 0.0, 0.6667, 0.5408], ["C", 0.0, 0.1667, 0.5408], ["Si", 0.1667, 0.5, 0.4986], ["Si", 0.3333, 0.8333, 0.4986], ["Si", 0.1667, 1.0, 0.4986], ["Si", 0.3333, 0.3333, 0.4986], ["Si", 0.5, 0.6667, 0.4986], ["Si", 0.5, 0.1667, 0.4986], ["Si", 0.6667, 0.5, 0.4986], ["Si", 0.8333, 0.8333, 0.4986], ["Si", 0.6667, 1.0, 0.4986], ["Si", 0.8333, 0.3333, 0.4986], ["Si", 0.0, 0.6667, 0.4986], ["Si", 0.0, 0.1667, 0.4986], ["C", 0.1667, 0.6667, 0.4845], ["C", 0.3333, 0.0, 0.4845], ["C", 0.1667, 0.1667, 0.4845], ["C", 0.3333, 0.5, 0.4845], ["C", 0.5, 0.8333, 0.4845], ["C", 0.5, 0.3333, 0.4845], ["C", 0.6667, 0.6667, 0.4845], ["C", 0.8333, 0.0, 0.4845], ["C", 0.6667, 0.1667, 0.4845], ["C", 0.8333, 0.5, 0.4845], ["C", 0.0, 0.8333, 0.4845], ["C", 0.0, 0.3333, 0.4845], ["Si", 0.1667, 0.6667, 0.4425], ["Si", 0.3333, 0.0, 0.4425], ["Si", 0.1667, 0.1667, 0.4425], ["Si", 0.3333, 0.5, 0.4425], ["Si", 0.5, 0.8333, 0.4425], ["Si", 0.5, 0.3333, 0.4425], ["Si", 0.6667, 0.6667, 0.4425], ["Si", 0.8333, 0.0, 0.4425], ["Si", 0.6667, 0.1667, 0.4425], ["Si", 0.8333, 0.5, 0.4425], ["Si", 0.0, 0.8333, 0.4425], ["Si", 0.0, 0.3333, 0.4425], ["C", 1.0, 0.5, 0.4286], ["C", 0.1667, 0.8333, 0.4286], ["C", 0.0, 0.0, 0.4286], ["C", 0.1667, 0.3333, 0.4286], ["C", 0.3333, 0.6667, 0.4286], ["C", 0.3333, 0.1667, 0.4286], ["C", 0.5, 0.5, 0.4286], ["C", 0.6667, 0.8333, 0.4286], ["C", 0.5, 1.0, 0.4286], ["C", 0.6667, 0.3333, 0.4286], ["C", 0.8333, 0.6667, 0.4286], ["C", 0.8333, 0.1667, 0.4286], ["Si", 1.0, 0.5, 0.3864], ["Si", 0.1667, 0.8333, 0.3864], ["Si", 0.0, 0.0, 0.3864], ["Si", 0.1667, 0.3333, 0.3864], ["Si", 0.3333, 0.6667, 0.3864], ["Si", 0.3333, 0.1667, 0.3864], ["Si", 0.5, 0.5, 0.3864], ["Si", 0.6667, 0.8333, 0.3864], ["Si", 0.5, 1.0, 0.3864], ["Si", 0.6667, 0.3333, 0.3864], ["Si", 0.8333, 0.6667, 0.3864], ["Si", 0.8333, 0.1667, 0.3864], ["C", 0.1667, 0.6667, 0.3723], ["C", 0.3333, 0.0, 0.3723], ["C", 0.1667, 0.1667, 0.3723], ["C", 0.3333, 0.5, 0.3723], ["C", 0.5, 0.8333, 0.3723], ["C", 0.5, 0.3333, 0.3723], ["C", 0.6667, 0.6667, 0.3723], ["C", 0.8333, 0.0, 0.3723], ["C", 0.6667, 0.1667, 0.3723], ["C", 0.8333, 0.5, 0.3723], ["C", 0.0, 0.8333, 0.3723], ["C", 0.0, 0.3333, 0.3723], ["H", 0.1667, 0.6667, 0.3484], ["H", 0.3333, 0.0, 0.3484], ["H", 0.1667, 0.1667, 0.3484], ["H", 0.3333, 0.5, 0.3484], ["H", 0.5, 0.8333, 0.3484], ["H", 0.5, 0.3333, 0.3484], ["H", 0.6667, 0.6667, 0.3484], ["H", 0.8333, 0.0, 0.3484], ["H", 0.6667, 0.1667, 0.3484], ["H", 0.8333, 0.5, 0.3484], ["H", 0.0, 0.8333, 0.3484], ["H", 0.0, 0.3333, 0.3484], ["Si", 0.9966, 0.4941, 0.9973], ["Si", 0.1671, 0.8302, 0.0022], ["Si", 0.9963, 0.0013, 0.9993], ["Si", 0.1674, 0.3331, 0.9987], ["Si", 0.3334, 0.6655, 0.0023], ["Si", 0.3265, 0.1596, 0.0004], ["Si", 0.4981, 0.4914, 0.0007], ["Si", 0.6607, 0.8271, 0.9999], ["Si", 0.4949, 0.9982, 1.0], ["Si", 0.6616, 0.3301, 0.9987], ["Si", 0.8312, 0.6646, 0.9975], ["Si", 0.83, 0.1625, 0.0006], ["C", 0.1629, 0.6609, 0.0143], ["C", 0.3308, 0.9978, 0.015], ["C", 0.1638, 0.1654, 0.0138], ["C", 0.3337, 0.4976, 0.014], ["C", 0.4986, 0.8333, 0.0147], ["C", 0.4955, 0.3258, 0.0142], ["C", 0.6645, 0.6621, 0.0132], ["C", 0.8286, 0.995, 0.0138], ["C", 0.6643, 0.1656, 0.0133], ["C", 0.8309, 0.4972, 0.0122], ["C", 0.998, 0.8327, 0.0126], ["C", 0.9986, 0.3305, 0.013], ["Si", 0.1653, 0.6649, 0.0562], ["Si", 0.3332, 1.0, 0.0566], ["Si", 0.1661, 0.1665, 0.0559], ["Si", 0.3333, 0.4992, 0.0561], ["Si", 0.5001, 0.8338, 0.0563], ["Si", 0.4992, 0.3317, 0.0561], ["Si", 0.6664, 0.6658, 0.0556], ["Si", 0.8325, 0.9989, 0.0559], ["Si", 0.6663, 0.1669, 0.0557], ["Si", 0.833, 0.4993, 0.0551], ["Si", 0.9991, 0.8332, 0.0555], ["Si", 0.9998, 0.3332, 0.0555], ["C", 0.1667, 0.5, 0.07], ["C", 0.3333, 0.8333, 0.07], ["C", 0.1667, 1.0, 0.07], ["C", 0.3333, 0.3333, 0.07], ["C", 0.5, 0.6667, 0.07], ["C", 0.5, 0.1667, 0.07], ["C", 0.6667, 0.5, 0.07], ["C", 0.8333, 0.8333, 0.07], ["C", 0.6667, 1.0, 0.07], ["C", 0.8333, 0.3333, 0.07], ["C", 0.0, 0.6667, 0.07], ["C", 0.0, 0.1667, 0.07], ["Si", 0.1667, 0.5, 0.1122], ["Si", 0.3333, 0.8333, 0.1122], ["Si", 0.1667, 1.0, 0.1122], ["Si", 0.3333, 0.3333, 0.1122], ["Si", 0.5, 0.6667, 0.1122], ["Si", 0.5, 0.1667, 0.1122], ["Si", 0.6667, 0.5, 0.1122], ["Si", 0.8333, 0.8333, 0.1122], ["Si", 0.6667, 1.0, 0.1122], ["Si", 0.8333, 0.3333, 0.1122], ["Si", 0.0, 0.6667, 0.1122], ["Si", 0.0, 0.1667, 0.1122], ["C", 0.1667, 0.6667, 0.1263], ["C", 0.3333, 0.0, 0.1263], ["C", 0.1667, 0.1667, 0.1263], ["C", 0.3333, 0.5, 0.1263], ["C", 0.5, 0.8333, 0.1263], ["C", 0.5, 0.3333, 0.1263], ["C", 0.6667, 0.6667, 0.1263], ["C", 0.8333, 0.0, 0.1263], ["C", 0.6667, 0.1667, 0.1263], ["C", 0.8333, 0.5, 0.1263], ["C", 0.0, 0.8333, 0.1263], ["C", 0.0, 0.3333, 0.1263], ["Si", 0.1667, 0.6667, 0.1684], ["Si", 0.3333, 0.0, 0.1684], ["Si", 0.1667, 0.1667, 0.1684], ["Si", 0.3333, 0.5, 0.1684], ["Si", 0.5, 0.8333, 0.1684], ["Si", 0.5, 0.3333, 0.1684], ["Si", 0.6667, 0.6667, 0.1684], ["Si", 0.8333, 0.0, 0.1684], ["Si", 0.6667, 0.1667, 0.1684], ["Si", 0.8333, 0.5, 0.1684], ["Si", 0.0, 0.8333, 0.1684], ["Si", 0.0, 0.3333, 0.1684], ["C", 1.0, 0.5, 0.1823], ["C", 0.1667, 0.8333, 0.1823], ["C", 0.0, 0.0, 0.1823], ["C", 0.1667, 0.3333, 0.1823], ["C", 0.3333, 0.6667, 0.1823], ["C", 0.3333, 0.1667, 0.1823], ["C", 0.5, 0.5, 0.1823], ["C", 0.6667, 0.8333, 0.1823], ["C", 0.5, 1.0, 0.1823], ["C", 0.6667, 0.3333, 0.1823], ["C", 0.8333, 0.6667, 0.1823], ["C", 0.8333, 0.1667, 0.1823], ["Si", 1.0, 0.5, 0.2245], ["Si", 0.1667, 0.8333, 0.2245], ["Si", 0.0, 0.0, 0.2245], ["Si", 0.1667, 0.3333, 0.2245], ["Si", 0.3333, 0.6667, 0.2245], ["Si", 0.3333, 0.1667, 0.2245], ["Si", 0.5, 0.5, 0.2245], ["Si", 0.6667, 0.8333, 0.2245], ["Si", 0.5, 1.0, 0.2245], ["Si", 0.6667, 0.3333, 0.2245], ["Si", 0.8333, 0.6667, 0.2245], ["Si", 0.8333, 0.1667, 0.2245], ["C", 0.1667, 0.6667, 0.2386], ["C", 0.3333, 0.0, 0.2386], ["C", 0.1667, 0.1667, 0.2386], ["C", 0.3333, 0.5, 0.2386], ["C", 0.5, 0.8333, 0.2386], ["C", 0.5, 0.3333, 0.2386], ["C", 0.6667, 0.6667, 0.2386], ["C", 0.8333, 0.0, 0.2386], ["C", 0.6667, 0.1667, 0.2386], ["C", 0.8333, 0.5, 0.2386], ["C", 0.0, 0.8333, 0.2386], ["C", 0.0, 0.3333, 0.2386], ["H", 0.1667, 0.6667, 0.2624], ["H", 0.3333, 0.0, 0.2624], ["H", 0.1667, 0.1667, 0.2624], ["H", 0.3333, 0.5, 0.2624], ["H", 0.5, 0.8333, 0.2624], ["H", 0.5, 0.3333, 0.2624], ["H", 0.6667, 0.6667, 0.2624], ["H", 0.8333, 0.0, 0.2624], ["H", 0.6667, 0.1667, 0.2624], ["H", 0.8333, 0.5, 0.2624], ["H", 0.0, 0.8333, 0.2624], ["H", 0.0, 0.3333, 0.2624], ["O", 0.9984, 0.0168, 0.9624], ["O", 0.4203, 0.4246, 0.9079], ["Y", 0.0051, 0.4101, 0.8038], ["O", 0.5388, 0.2454, 0.8379], ["O", 0.8765, 0.4094, 0.7656], ["O", 0.7962, 0.2576, 0.8232], ["Y", 0.4592, 0.5783, 0.8029], ["O", 0.5925, 0.8018, 0.9019], ["Y", 0.0009, 0.2029, 0.9327], ["O", 0.2546, 0.1334, 0.7686], ["O", 0.075, 0.0634, 0.7098], ["O", 0.494, 0.4692, 0.9639], ["O", 0.3032, 0.6506, 0.9079], ["Y", 0.6807, 0.7505, 0.7458], ["O", 0.7281, 0.0757, 0.7593], ["O", 0.4503, 0.3237, 0.6984], ["O", 0.195, 0.848, 0.6469], ["O", 0.9689, 0.6031, 0.8186], ["N", 0.2283, 0.221, 0.8409], ["O", 0.6488, 0.7923, 0.7936], ["O", 0.3358, 0.6679, 0.9657], ["O", 0.6104, 0.3321, 0.9023], ["O", 0.647, 0.3326, 0.9615], ["Y", 0.2217, 0.2322, 0.68], ["Hf", 0.4187, 0.743, 0.8703], ["O", 0.7431, 0.4053, 0.7088], ["O", 0.7689, 0.621, 0.7709], ["N", 0.0632, 0.7331, 0.9113], ["O", 0.9728, 0.8245, 0.858], ["O", 0.3005, 0.0017, 0.7113], ["Y", 0.7951, 0.9537, 0.8753], ["O", 0.7207, 0.6462, 0.7074], ["Y", 0.9572, 0.1317, 0.7387], ["Hf", 0.1565, 0.0431, 0.867], ["O", 0.6673, 0.572, 0.8329], ["O", 0.4897, 0.0017, 0.9637], ["Y", 0.7063, 0.4264, 0.8034], ["O", 0.0016, 0.9991, 0.6491], ["Hf", 0.8759, 0.8366, 0.6788], ["Y", 0.0085, 0.3764, 0.6783], ["O", 0.0288, 0.5336, 0.6467], ["O", 0.1906, 0.9766, 0.8196], ["N", 0.8194, 0.6606, 0.6513], ["Y", 0.2443, 0.56, 0.7397], ["Y", 0.1907, 0.7648, 0.6894], ["Y", 0.4263, 0.9437, 0.7441], ["Y", 0.4642, 0.3925, 0.8615], ["O", 0.8585, 0.2137, 0.7085], ["Y", 0.7194, 0.2502, 0.8709], ["O", 0.0068, 0.7947, 0.7057], ["O", 0.0691, 0.5537, 0.7104], ["O", 0.5884, 0.9236, 0.8513], ["Hf", 0.7267, 0.2478, 0.7373], ["O", 0.1734, 0.337, 0.9624], ["O", 0.8311, 0.6641, 0.9612], ["N", 0.4392, 0.9719, 0.7951], ["O", 0.3233, 0.164, 0.6456], ["Hf", 0.6537, 0.4929, 0.6759], ["O", 0.2356, 0.7402, 0.8539], ["O", 0.5014, 0.4957, 0.6482], ["O", 0.3007, 0.1047, 0.9002], ["O", 0.1824, 0.8306, 0.9657], ["O", 0.5603, 0.2383, 0.7641], ["Y", 0.8466, 0.7694, 0.8127], ["O", 0.0204, 0.0443, 0.8986], ["Y", 0.6697, 0.0132, 0.8064], ["O", 0.6441, 0.8176, 0.9633], ["O", 0.378, 0.7614, 0.7156], ["Hf", 0.0272, 0.6724, 0.868], ["Hf", 0.1273, 0.9491, 0.7402], ["O", 0.9651, 0.9457, 0.7688], ["Y", 0.829, 0.505, 0.931], ["N", 0.159, 0.7863, 0.755], ["Hf", 0.0945, 0.1171, 0.8044], ["Y", 0.9082, 0.5984, 0.7356], ["Y", 0.6954, 0.0165, 0.6788], ["Hf", 0.4628, 0.297, 0.934], ["O", 0.6918, 0.8461, 0.6493], ["O", 0.1681, 0.3522, 0.7147], ["O", 0.5147, 0.0012, 0.6477], ["Y", 0.1251, 0.9528, 0.9348], ["O", 0.4142, 0.5791, 0.8508], ["O", 0.8427, 0.1839, 0.6476], ["O", 0.242, 0.5811, 0.791], ["O", 0.8256, 0.1509, 0.9639], ["O", 0.1589, 0.341, 0.6475], ["Hf", 0.399, 0.1348, 0.8043], ["Y", 0.4688, 0.6216, 0.9349], ["O", 0.6502, 0.3283, 0.6483], ["O", 0.4549, 0.5611, 0.7517], ["Y", 0.4648, 0.1388, 0.6766], ["O", 0.7839, 0.9182, 0.7096], ["N", 0.7997, 0.1315, 0.8997], ["Y", 0.2123, 0.7768, 0.8034], ["O", 0.579, 0.0859, 0.7097], ["O", 0.9047, 0.0065, 0.8274], ["O", 0.3163, 0.1468, 0.9631], ["Hf", 0.1734, 0.6687, 0.9397], ["O", 0.8862, 0.472, 0.8803], ["Y", 0.4288, 0.3421, 0.7472], ["O", 0.465, 0.3753, 0.7961], ["O", 0.0604, 0.257, 0.7818], ["N", 0.0017, 0.497, 0.9582], ["Y", 0.6437, 0.9918, 0.9369]]}, "definitions": "The barrier for holes is the channel's valence edge less the insulator's, and that for electrons is the insulator's conduction edge less the channel's. By our own rule, the glass's valence edge passes over one filled level for every 20 anions, which in oxides usually puts it 0.2 to 0.7 eV under the highest, and with nitrogen can put it further. Its conduction edge passes over up to as many empty levels that are spread over fewer than ten atoms.", "run_times": ["r²SCAN and HSE06 on the channel's crystal (8 atoms): 8 s on 16 vCPUs (Intel Xeon).", "melt, quench and vibrations of the glass with PET-MAD, 6 runs (103 atoms): 1,022 to 2,383 s each on 4 vCPUs (AMD EPYC, Intel Xeon).", "r²SCAN relaxation of the glass in the DFT code, 6 runs (103 atoms): 270 to 509 s each on 16 vCPUs (AMD EPYC, Intel Xeon).", "levels of the glass in the DFT code, once with HSE06 and twice with dielectric-dependent PBE0, 6 runs (103 atoms): 287 to 366 s each on 16 vCPUs (AMD EPYC).", "melt and quench of the insulator on the channel with PET-MAD, 10 runs (272 atoms): 714 to 2,335 s each on 16 vCPUs (AMD EPYC, Intel Xeon).", "r²SCAN relaxation of the stack in the DFT code, 10 runs (368 atoms): 187 to 953 s each on 16 vCPUs (AMD EPYC, Intel Xeon)."]}